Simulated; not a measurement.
{"material": "amorphous SiO₂/largely crystalline HfO₂ with an oxide layer of 75% Mo and 25% Gd", "family": "dipole layers between amorphous silica and largely crystalline hafnia", "design": {"dopant": "Mo", "codopant": "Gd", "share": 25}, "added_cations_1e14_per_cm2": {"Gd": 1.81, "Mo": 5.44}, "method": "Learned potentials made this structure. NEP89 quenched the two films, and PET-MAD relaxed them, and then, with every mass set to 25 u, melted the middle of the stack at 5000 K, held it at 3200 K for 4.5 ps, cooled it to 1400 K in 9 ps and then to 100 K, and relaxed it. r²SCAN in VASP at 420 eV (PAW, Γ point, dipole correction) then relaxed it for up to 12 steps, towards 0.12 eV/Å. Atoms tagged 0 stayed where the potentials put them, and those tagged 2 moved as one body. A threshold shift is the vacuum step of a blank, which is the same stack with a layer of HfO₂, less this stack's. The learned potential is poor for open 4f shells, so it melted Y in place of Gd, and only the DFT relaxation tells the two apart. There Gd is trivalent, with its 4f electrons held in the core, so their levels are left out of the gap. Our DFT code has no PAW file of Eu, Gd or Yb with 4f in the core, so VASP calculated these cells. The undoped ones are our DFT code's.", "check_against_measurements": "This method missed its check: for six elements, differences between mean shifts were 0.32 V off, where 0.25 was allowed and predicting no change gives 0.44. That supports a large change's direction, and not its size. The other quantities are unchecked. Measured with Gd alone, in other stacks: about −0.35 V from a cap of unknown dose, though +0.11 V without the gate's silicon overlayer (Caraveo-Frescas et al., Applied Physics Letters, 2012). No measured shift was compared for Mo.", "limits": "There is no silicon channel, gate metal or fixed charge, and the layer was put at the interface by hand. The potentials have no explicit long-range electrostatics. PET-MAD's energies favour large dipoles more than r²SCAN's do, so it probably exaggerates differences between layers. The slab's free faces can set its gap. The melt's height is fixed by an assumed volume for each oxide, which the added thickness mostly repeats.", "note": "This is one small glass. Its step scatters from glass to glass by 0.6 to 1.2 V, depending on the layer, so only the mean of many is a prediction. A state's shares are of its weight inside VASP's PAW spheres, and another division would give other shares.", "zero_of_the_shifts": "The blank only adds HfO₂ to HfO₂, which should shift nothing, yet its vacuum step lies 0.26 ± 0.05 V from that of the stack with no layer, for an unknown cause. So the zero of these shifts is unsure by about that much, and those from the blank were mostly more negative than the measured ones.", "threshold_shift_of_all_cells_V": {"mean": -0.372, "standard_error": 0.076, "cells": 127, "mean_from_the_stack_with_no_layer": -0.111}, "r2SCAN": {"vacuum_step_hafnia_less_silica_eV": 0.369, "slab_gap_eV": 1.895, "highest_filled_state_shares": {"O": 0.95, "Si": 0.0, "Hf": 0.05, "Mo": 0.0, "Gd": 0.0}, "lowest_empty_state_shares": {"O": 0.27, "Si": 0.0, "Hf": 0.01, "Mo": 0.71, "Gd": 0.01}, "threshold_shift_V": -2.191, "largest_force_left_eV_per_angstrom": 0.37, "dopants": {"Gd": {"effective_coordination_number": 5.18, "oxygen_bond_angstrom": 2.256, "share_of_its_oxygens_on_Si": 0.25, "share_of_its_oxygens_on_Hf": 0.25}, "Mo": {"effective_coordination_number": 3.98, "oxygen_bond_angstrom": 1.79, "share_of_its_oxygens_on_Si": 0.05, "share_of_its_oxygens_on_Hf": 0.32}}, "Si_O_Si_bridges": 47, "oxygens_on_one_Si": 2, "O_O_bonds": 0}, "structure_from_the_learned_potentials": {"cell_angstrom": [10.5, 10.5, 30.0], "elements": "O O Si O O O O O O Si Si Si Si O O Si O Si O O O Si Si O O Si O O Si O O O O Si O Si Si O O Si O O O O O O O O Si O O O Si O O O O Si Si Si Si O Si Si O O O O O Si O O Hf O O Hf O Hf Hf O O O Hf Hf O O Hf O Hf O Hf O O O Hf O Hf O O O O O Hf O O O O O O O O O O O O O O O O Hf O O Hf Hf O O O Hf O O Hf Hf O O O Hf O O Hf Hf O Hf Hf Hf Mo O O Mo Gd O Mo O O O O O Mo O O O O O O Mo O O O O O Mo Gd O O", "tags": "11001001010010001110111011101010100111100110100101100101011000010011101021212121212121112222221211111221222211121111211111121122221122221221212211111111111111111111111111111", "positions_angstrom": [[0.387, 3.367, 12.243], [4.424, 8.299, 9.717], [0.344, 5.976, 5.996], [9.718, 9.804, 5.184], [4.313, 2.202, 10.152], [4.152, 6.838, 7.682], [7.251, 0.693, 5.068], [9.454, 4.825, 10.655], [0.529, 8.757, 7.303], [6.786, 10.258, 11.213], [0.458, 9.596, 8.675], [3.5, 6.407, 6.255], [5.58, 5.318, 11.503], [6.832, 5.11, 6.546], [0.654, 3.058, 7.727], [5.507, 4.121, 6.414], [6.817, 10.331, 9.581], [9.466, 8.902, 11.066], [7.899, 5.836, 8.86], [6.113, 8.684, 7.688], [1.855, 2.456, 9.88], [5.201, 3.408, 9.499], [8.397, 5.998, 10.395], [4.323, 5.068, 5.799], [0.407, 9.207, 11.845], [1.889, 9.488, 11.195], [3.887, 1.389, 14.947], [5.189, 3.599, 7.922], [0.572, 2.1, 9.007], [5.562, 2.706, 5.542], [7.046, 5.948, 11.275], [8.28, 10.356, 7.272], [6.416, 1.194, 11.873], [6.818, 10.139, 7.955], [4.544, 0.043, 5.152], [1.726, 3.739, 13.084], [2.926, 1.987, 10.974], [5.66, 9.194, 11.76], [9.622, 9.396, 9.535], [5.759, 1.071, 5.705], [3.595, 9.379, 7.303], [4.723, 6.658, 12.01], [6.703, 3.078, 10.05], [9.48, 6.137, 6.925], [2.893, 2.852, 12.324], [8.721, 3.647, 7.276], [3.735, 7.748, 5.293], [1.713, 9.149, 9.623], [0.486, 8.895, 5.669], [9.817, 2.301, 10.017], [9.152, 7.332, 10.915], [1.92, 6.02, 6.473], [4.563, 8.34, 8.107], [8.328, 2.947, 12.111], [1.916, 9.595, 5.224], [4.784, 4.843, 10.173], [0.292, 7.362, 5.099], [4.532, 8.146, 11.304], [6.8, 2.754, 11.66], [8.717, 0.44, 5.8], [3.476, 9.358, 5.674], [0.119, 4.393, 5.517], [10.071, 3.192, 6.511], [9.64, 3.347, 11.263], [9.642, 1.796, 5.799], [0.574, 0.648, 8.299], [2.993, 8.456, 11.902], [2.574, 0.436, 11.368], [7.557, 9.361, 16.921], [8.234, 5.179, 7.413], [8.241, 9.721, 11.723], [5.866, 0.78, 7.302], [6.614, 5.854, 23.405], [4.702, 9.732, 16.411], [4.865, 6.968, 23.114], [10.118, 6.834, 19.651], [6.613, 4.481, 24.877], [4.836, 4.184, 20.743], [1.367, 3.191, 24.505], [4.954, 5.55, 19.259], [3.116, 4.482, 24.876], [6.661, 0.357, 21.245], [8.366, 8.441, 24.501], [3.025, 1.477, 19.609], [1.368, 9.696, 22.918], [1.322, 0.248, 19.384], [8.332, 4.142, 20.783], [10.066, 0.36, 21.246], [3.114, 5.854, 23.402], [3.115, 9.731, 24.877], [10.115, 0.608, 23.401], [10.115, 4.484, 24.878], [3.116, 2.041, 24.932], [6.616, 7.291, 24.93], [1.365, 9.394, 20.83], [1.367, 4.445, 22.921], [3.219, 6.938, 19.624], [10.236, 5.558, 21.242], [3.174, 8.341, 21.104], [6.635, 0.279, 14.645], [8.328, 0.33, 19.262], [8.364, 4.446, 22.922], [8.366, 3.19, 24.504], [10.068, 8.319, 21.056], [10.115, 2.043, 24.929], [3.114, 7.29, 24.927], [4.865, 1.719, 23.114], [10.115, 7.294, 24.929], [4.879, 0.35, 19.392], [10.395, 4.204, 16.496], [2.674, 9.166, 14.885], [8.364, 9.695, 22.917], [8.342, 2.796, 19.235], [10.419, 9.42, 17.015], [3.101, 0.323, 21.282], [3.133, 3.03, 21.03], [8.365, 6.97, 23.113], [10.11, 3.056, 21.009], [6.568, 5.579, 21.265], [6.638, 1.57, 19.509], [6.524, 3.042, 20.934], [6.736, 8.314, 20.984], [10.098, 1.607, 19.514], [6.615, 0.605, 23.404], [6.296, 1.53, 17.23], [3.07, 5.58, 21.168], [10.114, 9.734, 24.87], [1.366, 8.441, 24.501], [4.865, 9.692, 22.92], [1.367, 1.722, 23.114], [8.402, 9.505, 20.764], [1.373, 4.122, 20.767], [4.866, 4.443, 22.919], [6.616, 2.041, 24.93], [6.616, 9.732, 24.876], [4.866, 8.438, 24.503], [8.494, 8.082, 19.023], [8.365, 1.722, 23.113], [3.115, 0.605, 23.405], [6.656, 6.838, 19.585], [1.365, 6.971, 23.112], [4.927, 9.455, 20.816], [10.114, 5.856, 23.405], [4.866, 3.19, 24.503], [2.883, 0.214, 15.743], [1.196, 0.793, 15.364], [3.415, 6.739, 17.464], [1.193, 5.297, 17.03], [4.397, 2.808, 16.878], [1.316, 5.426, 19.036], [4.966, 6.411, 16.619], [2.523, 4.154, 17.016], [10.182, 6.701, 17.549], [4.713, 7.074, 15.001], [5.2, 4.709, 16.237], [8.361, 5.603, 19.429], [6.321, 10.456, 16.267], [2.154, 5.276, 13.073], [1.418, 7.902, 19.389], [1.537, 6.334, 15.656], [1.376, 2.736, 19.264], [4.721, 2.835, 19.026], [6.477, 6.927, 17.374], [0.094, 2.337, 15.734], [4.907, 8.052, 19.324], [9.088, 7.8, 15.3], [3.019, 1.061, 17.415], [1.424, 3.216, 14.596], [9.215, 2.125, 14.821], [9.21, 8.249, 16.93], [2.77, 7.09, 13.933], [5.844, 3.927, 12.365], [10.195, 1.73, 17.345]]}, "structure_after_r2SCAN": {"cell_angstrom": [10.5, 10.5, 30.0], "elements": "O O Si O O O O O O Si Si Si Si O O Si O Si O O O Si Si O O Si O O Si O O O O Si O Si Si O O Si O O O O O O O O Si O O O Si O O O O Si Si Si Si O Si Si O O O O O Si O O Hf O O Hf O Hf Hf O O O Hf Hf O O Hf O Hf O Hf O O O Hf O Hf O O O O O Hf O O O O O O O O O O O O O O O O Hf O O Hf Hf O O O Hf O O Hf Hf O O O Hf O O Hf Hf O Hf Hf Hf Mo O O Mo Gd O Mo O O O O O Mo O O O O O O Mo O O O O O Mo Gd O O", "tags": "11001001010010001110111011101010100111100110100101100101011000010011101021212121212121112222221211111221222211121111211111121122221122221221212211111111111111111111111111111", "positions_angstrom": [[0.462, 3.299, 12.261], [4.443, 8.285, 9.714], [0.344, 5.976, 5.996], [9.718, 9.804, 5.184], [4.369, 2.114, 10.085], [4.152, 6.838, 7.682], [7.251, 0.693, 5.068], [9.491, 4.799, 10.703], [0.529, 8.757, 7.303], [6.795, 10.235, 11.218], [0.458, 9.596, 8.675], [3.5, 6.407, 6.255], [5.623, 5.288, 11.509], [6.832, 5.11, 6.546], [0.654, 3.058, 7.727], [5.507, 4.121, 6.414], [6.821, 10.326, 9.581], [9.479, 8.886, 11.056], [7.934, 5.797, 8.875], [6.113, 8.684, 7.688], [1.914, 2.43, 9.841], [5.237, 3.362, 9.496], [8.439, 5.967, 10.41], [4.323, 5.068, 5.799], [0.418, 9.191, 11.825], [1.906, 9.424, 11.182], [4.365, 1.15, 14.995], [5.189, 3.599, 7.922], [0.602, 2.098, 9.008], [5.562, 2.706, 5.542], [7.076, 5.932, 11.268], [8.28, 10.356, 7.272], [6.448, 1.172, 11.885], [6.818, 10.139, 7.955], [4.544, 0.043, 5.152], [1.838, 3.626, 13.07], [2.984, 1.91, 10.915], [5.658, 9.183, 11.758], [9.618, 9.409, 9.53], [5.759, 1.071, 5.705], [3.595, 9.379, 7.303], [4.768, 6.635, 12.009], [6.742, 3.053, 10.06], [9.48, 6.137, 6.925], [2.989, 2.757, 12.269], [8.721, 3.647, 7.276], [3.735, 7.748, 5.293], [1.704, 9.097, 9.604], [0.486, 8.895, 5.669], [9.866, 2.292, 10.038], [9.191, 7.315, 10.872], [1.92, 6.02, 6.473], [4.563, 8.34, 8.107], [8.378, 2.906, 12.137], [1.916, 9.595, 5.224], [4.814, 4.784, 10.196], [0.292, 7.362, 5.099], [4.539, 8.124, 11.303], [6.852, 2.728, 11.677], [8.717, 0.44, 5.8], [3.476, 9.358, 5.674], [0.119, 4.393, 5.517], [10.071, 3.192, 6.511], [9.699, 3.318, 11.306], [9.642, 1.796, 5.799], [0.574, 0.648, 8.299], [3.006, 8.402, 11.888], [2.602, 0.37, 11.302], [7.982, 8.985, 16.922], [8.234, 5.179, 7.413], [8.243, 9.679, 11.718], [5.866, 0.78, 7.302], [7.062, 5.432, 23.424], [5.145, 9.438, 16.411], [5.313, 6.545, 23.133], [10.567, 6.424, 19.698], [7.061, 4.059, 24.896], [5.288, 3.769, 20.792], [1.815, 2.768, 24.524], [5.401, 5.137, 19.305], [3.564, 4.059, 24.894], [7.109, -0.068, 21.27], [8.813, 8.018, 24.52], [3.482, 1.077, 19.659], [1.816, 9.273, 22.937], [1.779, -0.164, 19.409], [8.783, 3.731, 20.816], [10.522, -0.067, 21.266], [3.562, 5.432, 23.421], [3.562, 9.309, 24.896], [10.563, 0.185, 23.42], [10.563, 4.061, 24.896], [3.563, 1.618, 24.95], [7.063, 6.868, 24.948], [1.811, 8.982, 20.86], [1.814, 4.023, 22.94], [3.666, 6.526, 19.692], [10.688, 5.134, 21.262], [3.62, 7.927, 21.15], [7.096, -0.015, 14.655], [8.783, -0.08, 19.307], [8.811, 4.023, 22.941], [8.813, 2.768, 24.523], [10.5, 7.904, 21.078], [10.563, 1.62, 24.948], [3.562, 6.868, 24.946], [5.313, 1.296, 23.133], [10.563, 6.871, 24.948], [5.334, -0.054, 19.425], [10.813, 3.843, 16.636], [3.079, 8.928, 14.913], [8.811, 9.273, 22.936], [8.796, 2.386, 19.288], [10.772, 8.965, 16.826], [3.55, -0.1, 21.3], [3.584, 2.613, 21.074], [8.812, 6.547, 23.132], [10.558, 2.636, 21.049], [7.015, 5.156, 21.289], [7.1, 1.158, 19.566], [6.976, 2.628, 20.973], [7.186, 7.898, 21.005], [10.553, 1.198, 19.568], [7.063, 0.182, 23.423], [6.799, 1.161, 17.292], [3.519, 5.155, 21.204], [10.562, 9.311, 24.889], [1.814, 8.018, 24.52], [5.313, 9.27, 22.939], [1.814, 1.3, 23.133], [8.844, 9.092, 20.803], [1.821, 3.696, 20.818], [5.314, 4.021, 22.938], [7.064, 1.618, 24.949], [7.064, 9.309, 24.895], [5.314, 8.016, 24.522], [8.936, 7.673, 19.031], [8.813, 1.299, 23.132], [3.563, 0.182, 23.424], [7.092, 6.423, 19.631], [1.813, 6.548, 23.131], [5.368, 9.045, 20.848], [10.562, 5.433, 23.424], [5.314, 2.767, 24.522], [3.35, -0.04, 15.777], [1.68, 0.59, 15.388], [3.834, 6.325, 17.527], [1.67, 4.907, 17.106], [4.928, 2.498, 16.94], [1.788, 5.01, 19.084], [5.387, 6.092, 16.65], [2.974, 3.731, 17.007], [10.666, 6.311, 17.612], [5.091, 6.786, 15.044], [5.662, 4.407, 16.22], [8.807, 5.204, 19.47], [6.789, 10.119, 16.278], [2.257, 5.164, 13.02], [1.868, 7.485, 19.448], [1.98, 5.959, 15.724], [1.829, 2.326, 19.314], [5.176, 2.431, 19.095], [6.894, 6.591, 17.423], [0.472, 2.027, 15.786], [5.344, 7.64, 19.377], [9.285, 7.162, 15.423], [3.478, 0.724, 17.46], [1.627, 3.028, 14.555], [9.58, 1.766, 14.893], [9.586, 7.775, 16.978], [3.084, 6.853, 14.02], [5.904, 3.907, 12.377], [10.612, 1.364, 17.388]]}, "run_times": ["melt and quench of 2 cells with the learned potential PET-MAD, 64 runs (173 atoms): 2,677 to 6,083 s each on 4 vCPUs (AMD EPYC, Intel Xeon).", "r²SCAN relaxation in VASP, 128 runs (173 atoms): 1,698 to 10,120 s each on 16 vCPUs (AMD EPYC, Intel Xeon).", "HSE06 single point in VASP, 4 runs (173 atoms): 1,449 to 2,208 s each on 16 vCPUs (AMD EPYC, Intel Xeon)."]}